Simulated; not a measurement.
{"material": "amorphous SiO₂/largely crystalline HfO₂ with an oxide layer of 75% Gd and 25% Ra", "family": "dipole layers between amorphous silica and largely crystalline hafnia", "design": {"dopant": "Gd", "codopant": "Ra", "share": 25}, "added_cations_1e14_per_cm2": {"Gd": 5.44, "Ra": 1.81}, "method": "Learned potentials made this structure. NEP89 quenched the two films, and PET-MAD relaxed them, and then, with every mass set to 25 u, melted the middle of the stack at 5000 K, held it at 3200 K for 4.5 ps, cooled it to 1400 K in 9 ps and then to 100 K, and relaxed it. r²SCAN in VASP at 420 eV (PAW, Γ point, dipole correction) then relaxed it for up to 12 steps, towards 0.12 eV/Å. Atoms tagged 0 stayed where the potentials put them, and those tagged 2 moved as one body. A threshold shift is the vacuum step of a blank, which is the same stack with a layer of HfO₂, less this stack's. The learned potential is poor for open 4f shells, so it melted Y in place of Gd, and only the DFT relaxation tells the two apart. There Gd is trivalent, with its 4f electrons held in the core, so their levels are left out of the gap. Our DFT code has no PAW file of Eu, Gd or Yb with 4f in the core, so VASP calculated these cells. The undoped ones are our DFT code's.", "check_against_measurements": "This method missed its check: for six elements, differences between mean shifts were 0.32 V off, where 0.25 was allowed and predicting no change gives 0.44. That supports a large change's direction, and not its size. The other quantities are unchecked. Measured with Gd alone, in other stacks: about −0.35 V from a cap of unknown dose, though +0.11 V without the gate's silicon overlayer (Caraveo-Frescas et al., Applied Physics Letters, 2012). No measured shift was compared for Ra.", "limits": "There is no silicon channel, gate metal or fixed charge, and the layer was put at the interface by hand. The potentials have no explicit long-range electrostatics. PET-MAD's energies favour large dipoles more than r²SCAN's do, so it probably exaggerates differences between layers. The slab's free faces can set its gap. The melt's height is fixed by an assumed volume for each oxide, which the added thickness mostly repeats.", "note": "This is one small glass. Its step scatters from glass to glass by 0.6 to 1.2 V, depending on the layer, so only the mean of many is a prediction. A state's shares are of its weight inside VASP's PAW spheres, and another division would give other shares.", "zero_of_the_shifts": "The blank only adds HfO₂ to HfO₂, which should shift nothing, yet its vacuum step lies 0.26 ± 0.05 V from that of the stack with no layer, for an unknown cause. So the zero of these shifts is unsure by about that much, and those from the blank were mostly more negative than the measured ones.", "threshold_shift_of_all_cells_V": {"mean": -0.665, "standard_error": 0.073, "cells": 128, "mean_from_the_stack_with_no_layer": -0.4}, "r2SCAN": {"vacuum_step_hafnia_less_silica_eV": -1.867, "slab_gap_eV": 3.706, "highest_filled_state_shares": {"O": 0.96, "Si": 0.01, "Hf": 0.0, "Ra": 0.0, "Gd": 0.04}, "lowest_empty_state_shares": {"O": 0.14, "Si": 0.0, "Hf": 0.86, "Ra": 0.0, "Gd": 0.0}, "threshold_shift_V": 0.308, "largest_force_left_eV_per_angstrom": 0.155, "dopants": {"Gd": {"effective_coordination_number": 5.02, "oxygen_bond_angstrom": 2.256, "share_of_its_oxygens_on_Si": 0.7, "share_of_its_oxygens_on_Hf": 0.37}, "Ra": {"effective_coordination_number": 7.08, "oxygen_bond_angstrom": 2.816, "share_of_its_oxygens_on_Si": 0.5, "share_of_its_oxygens_on_Hf": 0.57}}, "Si_O_Si_bridges": 39, "oxygens_on_one_Si": 18, "O_O_bonds": 0}, "structure_from_the_learned_potentials": {"cell_angstrom": [10.5, 10.5, 29.0], "elements": "O O Si O O O O Si Si O O Si O O O Si O O Si Si Si O O Si O O O Si O O Si Si O O O O O Si Si O O O Si Si O O Si O O Si O O O O O O O O O Si O Si Si O O O O Si Si O O Si O Hf O Hf O Hf Hf O O Hf Hf O O O O Hf O O O O O O O Hf O Hf O Hf O Hf O O Hf O O Hf O O O Hf O Hf O O O O O Hf O O O Hf O O O O Hf Hf O Hf Hf Hf O O O Hf O O O O O Hf Ra Gd Gd O O Gd O Ra O O Gd Gd O O O O Gd O O", "tags": "0111010001010011100100100000110011000100101011101110101000011010111101111122111211212222112221121111121221112222222211111211121212211212222112221111111111111111111", "positions_angstrom": [[2.293, 9.936, 7.021], [7.238, 8.035, 9.51], [7.292, 5.458, 12.527], [4.162, 9.673, 14.166], [10.026, 10.475, 7.226], [0.654, 6.8, 13.447], [7.614, 9.796, 5.917], [3.198, 8.731, 6.426], [0.568, 2.601, 8.494], [3.637, 4.126, 14.099], [9.346, 1.275, 5.129], [2.604, 3.316, 15.029], [1.461, 1.271, 8.502], [9.196, 4.045, 5.261], [7.5, 2.295, 10.759], [6.496, 6.62, 9.624], [8.764, 4.936, 12.859], [6.15, 9.936, 8.073], [1.002, 10.329, 7.92], [6.515, 2.728, 13.933], [3.392, 6.002, 7.303], [3.493, 7.612, 7.579], [6.356, 4.136, 13.102], [0.441, 7.893, 5.626], [5.853, 1.203, 6.111], [0.282, 7.858, 7.268], [1.754, 5.787, 7.369], [6.083, 5.442, 6.568], [5.771, 9.779, 10.789], [4.743, 1.888, 10.88], [0.398, 6.431, 8.078], [9.341, 2.633, 6.05], [1.459, 9.123, 14.307], [5.511, 4.113, 10.13], [2.081, 8.043, 5.354], [0.166, 2.857, 6.952], [4.703, 9.292, 5.945], [4.296, 5.101, 9.809], [6.062, 10.117, 6.456], [10.09, 9.16, 5.045], [2.915, 5.192, 10.739], [6.029, 2.026, 8.572], [3.006, 8.621, 14.679], [9.2, 10.286, 5.821], [0.705, 9.652, 9.436], [1.397, 3.777, 9.152], [0.689, 10.199, 11.012], [9.614, 5.577, 7.482], [9.965, 0.936, 11.291], [5.946, 2.533, 10.115], [9.647, 2.385, 9.279], [6.267, 6.156, 8.011], [4.908, 6.586, 10.069], [4.55, 5.86, 6.102], [2.113, 0.196, 11.524], [10.116, 6.56, 5.114], [7.469, 5.895, 5.795], [5.995, 3.833, 6.572], [8.076, 2.392, 7.03], [6.757, 9.598, 9.545], [9.836, 2.69, 16.461], [9.087, 5.544, 5.906], [8.767, 1.376, 10.202], [3.85, 4.76, 8.272], [0.136, 8.988, 11.964], [6.763, 6.689, 13.464], [7.23, 5.858, 10.906], [1.333, 4.891, 10.277], [6.465, 2.39, 7.054], [5.466, 1.548, 13.575], [0.604, 6.235, 9.667], [0.225, 8.33, 13.448], [6.406, 4.566, 20.298], [8.184, 0.491, 19.764], [4.673, 0.527, 21.946], [8.165, 1.789, 23.524], [1.016, 4.681, 18.338], [0.957, 5.976, 19.837], [2.932, 3.476, 18.526], [6.411, 2.94, 23.953], [2.958, 4.918, 20.146], [6.326, 8.647, 18.323], [9.912, 4.375, 22.422], [7.748, 1.794, 17.958], [4.673, 5.777, 21.94], [9.918, 0.498, 23.899], [1.162, 0.532, 21.941], [4.667, 7.036, 23.522], [2.768, 1.686, 15.191], [6.799, 7.784, 16.547], [9.921, 8.19, 23.951], [8.169, 8.505, 22.138], [4.67, 8.504, 22.133], [6.331, 9.836, 20.248], [4.65, 2.167, 18.127], [4.666, 1.789, 23.524], [9.8, 1.864, 19.676], [4.852, 5.947, 19.818], [8.091, 9.582, 18.347], [6.392, 3.204, 18.626], [4.78, 10.06, 18.08], [1.163, 1.79, 23.523], [1.315, 10.152, 18.051], [1.162, 3.256, 22.132], [1.165, 7.04, 23.518], [2.951, 9.879, 20.185], [6.817, 10.482, 15.611], [9.952, 3.358, 18.341], [6.422, 0.499, 23.896], [4.665, 3.251, 22.13], [2.915, 5.747, 23.884], [9.918, 9.627, 22.425], [8.161, 5.782, 21.941], [2.914, 4.37, 22.419], [8.163, 3.255, 22.134], [1.157, 5.78, 21.938], [2.938, 1.972, 20.032], [1.757, 7.425, 18.822], [6.688, 7.052, 19.581], [8.194, 1.425, 15.981], [4.453, 7.506, 18.649], [2.916, 8.187, 23.95], [3.024, 8.744, 16.314], [4.655, 0.79, 19.807], [9.883, 4.538, 20.328], [6.416, 5.747, 23.898], [9.708, 6.958, 19.422], [6.416, 8.189, 23.955], [2.962, 8.873, 18.311], [6.421, 9.622, 22.427], [8.173, 0.532, 21.943], [1.113, 0.749, 19.8], [8.217, 5.773, 19.861], [6.414, 4.374, 22.424], [1.299, 2.194, 18.199], [9.913, 2.941, 23.951], [2.916, 0.498, 23.892], [8.167, 7.037, 23.526], [2.914, 2.939, 23.95], [8.124, 4.471, 18.28], [9.967, 9.973, 20.324], [1.168, 8.507, 22.128], [9.912, 5.748, 23.894], [2.919, 9.623, 22.425], [5.189, 5.63, 15.604], [2.232, 5.499, 13.086], [4.252, 0.242, 11.996], [6.282, 2.833, 15.611], [9.628, 0.103, 15.945], [9.911, 3.256, 12.975], [8.115, 2.227, 13.987], [9.983, 8.182, 17.067], [1.152, 3.636, 14.325], [6.404, 1.884, 20.096], [0.953, 1.068, 16.331], [4.841, 0.851, 15.654], [0.746, 4.4, 11.659], [9.316, 8.48, 14.251], [4.843, 4.673, 18.289], [3.356, 7.114, 14.202], [7.234, 8.557, 14.535], [2.85, 3.867, 16.539], [8.128, 0.016, 9.635]]}, "structure_after_r2SCAN": {"cell_angstrom": [10.5, 10.5, 29.0], "elements": "O O Si O O O O Si Si O O Si O O O Si O O Si Si Si O O Si O O O Si O O Si Si O O O O O Si Si O O O Si Si O O Si O O Si O O O O O O O O O Si O Si Si O O O O Si Si O O Si O Hf O Hf O Hf Hf O O Hf Hf O O O O Hf O O O O O O O Hf O Hf O Hf O Hf O O Hf O O Hf O O O Hf O Hf O O O O O Hf O O O Hf O O O O Hf Hf O Hf Hf Hf O O O Hf O O O O O Hf Ra Gd Gd O O Gd O Ra O O Gd Gd O O O O Gd O O", "tags": "0111010001010011100100100000110011000100101011101110101000011010111101111122111211212222112221121111121221112222222211111211121212211212222112221111111111111111111", "positions_angstrom": [[2.293, 9.936, 7.021], [7.286, 8.002, 9.499], [7.33, 5.253, 12.376], [4.235, 9.35, 13.88], [10.026, 10.475, 7.226], [0.706, 6.706, 13.06], [7.614, 9.796, 5.917], [3.198, 8.731, 6.426], [0.568, 2.601, 8.494], [3.758, 3.851, 13.792], [9.346, 1.275, 5.129], [2.709, 3.049, 14.707], [1.461, 1.271, 8.502], [9.196, 4.045, 5.261], [7.47, 2.267, 10.73], [6.554, 6.575, 9.602], [8.795, 4.79, 12.816], [6.15, 9.936, 8.073], [1.002, 10.329, 7.92], [6.547, 2.524, 13.81], [3.392, 6.002, 7.303], [3.493, 7.612, 7.579], [6.426, 3.916, 12.958], [0.441, 7.893, 5.626], [5.853, 1.203, 6.111], [0.282, 7.858, 7.268], [1.754, 5.787, 7.369], [6.083, 5.442, 6.568], [5.847, 9.737, 10.787], [4.692, 1.848, 10.814], [0.398, 6.431, 8.078], [9.341, 2.633, 6.05], [1.401, 8.956, 14.142], [5.478, 4.082, 10.155], [2.081, 8.043, 5.354], [0.166, 2.857, 6.952], [4.703, 9.292, 5.945], [4.306, 5.1, 9.804], [6.062, 10.117, 6.456], [10.09, 9.16, 5.045], [2.902, 5.21, 10.682], [6.029, 2.026, 8.572], [2.987, 8.506, 14.514], [9.2, 10.286, 5.821], [0.704, 9.634, 9.4], [1.411, 3.795, 9.084], [0.631, 10.201, 10.955], [9.614, 5.577, 7.482], [9.942, 0.944, 11.256], [5.919, 2.509, 10.11], [9.643, 2.401, 9.273], [6.267, 6.156, 8.011], [4.97, 6.56, 10.092], [4.55, 5.86, 6.102], [2.025, 0.195, 11.526], [10.116, 6.56, 5.114], [7.469, 5.895, 5.795], [5.995, 3.833, 6.572], [8.076, 2.392, 7.03], [6.802, 9.567, 9.52], [9.977, 2.334, 15.995], [9.087, 5.544, 5.906], [8.746, 1.381, 10.167], [3.85, 4.76, 8.272], [0.016, 8.977, 11.819], [6.668, 6.473, 13.214], [7.348, 5.7, 10.76], [1.319, 4.877, 10.236], [6.465, 2.39, 7.054], [5.458, 1.381, 13.488], [0.594, 6.236, 9.665], [0.162, 8.18, 13.209], [6.53, 4.212, 19.895], [8.297, 0.164, 19.379], [4.772, 0.204, 21.536], [8.264, 1.466, 23.115], [1.115, 4.254, 17.96], [1.057, 5.604, 19.401], [3.011, 3.102, 18.169], [6.51, 2.617, 23.544], [3.058, 4.574, 19.762], [6.406, 8.321, 17.976], [10.011, 4.052, 22.013], [7.992, 1.511, 17.636], [4.772, 5.454, 21.531], [10.018, 0.176, 23.489], [1.261, 0.21, 21.532], [4.766, 6.714, 23.112], [2.772, 1.417, 14.731], [6.806, 7.574, 16.178], [10.02, 7.867, 23.542], [8.268, 8.182, 21.729], [4.769, 8.181, 21.724], [6.434, 9.508, 19.895], [4.75, 1.792, 17.744], [4.765, 1.466, 23.115], [9.932, 1.526, 19.302], [4.97, 5.593, 19.413], [8.15, 9.271, 17.99], [6.513, 2.873, 18.166], [4.867, 9.712, 17.778], [1.262, 1.467, 23.114], [1.284, 9.704, 17.832], [1.261, 2.934, 21.722], [1.264, 6.717, 23.109], [3.054, 9.505, 19.826], [6.818, 10.274, 15.378], [10.054, 2.939, 17.879], [6.521, 0.176, 23.487], [4.764, 2.928, 21.72], [3.014, 5.424, 23.474], [10.017, 9.304, 22.016], [8.26, 5.46, 21.532], [3.013, 4.047, 22.01], [8.262, 2.933, 21.724], [1.256, 5.457, 21.529], [3.044, 1.606, 19.648], [1.872, 6.981, 18.276], [6.8, 6.665, 19.126], [8.304, 1.087, 15.664], [4.523, 7.175, 18.291], [3.015, 7.864, 23.54], [3.008, 9.11, 16.05], [4.781, 0.462, 19.432], [9.989, 4.186, 19.937], [6.515, 5.424, 23.488], [9.824, 6.581, 19.043], [6.515, 7.866, 23.546], [3.007, 8.543, 18.02], [6.52, 9.3, 22.018], [8.272, 0.209, 21.534], [1.177, 0.415, 19.422], [8.337, 5.395, 19.458], [6.513, 4.051, 22.015], [1.42, 1.776, 17.776], [10.012, 2.618, 23.542], [3.015, 0.175, 23.483], [8.266, 6.714, 23.116], [3.014, 2.616, 23.54], [8.258, 4.125, 17.868], [10.034, 9.653, 19.972], [1.267, 8.184, 21.718], [10.011, 5.426, 23.484], [3.018, 9.3, 22.015], [5.282, 5.353, 15.395], [2.311, 5.356, 12.993], [4.2, 0.166, 11.911], [6.409, 2.639, 15.51], [9.664, -0.265, 15.593], [9.987, 3.089, 12.942], [8.115, 1.956, 13.764], [9.944, 7.767, 16.653], [1.266, 3.6, 14.17], [6.512, 1.551, 19.646], [1.122, 0.451, 15.928], [4.824, 0.59, 15.558], [0.753, 4.273, 11.573], [9.234, 8.185, 13.971], [4.952, 4.301, 17.941], [3.225, 6.927, 14.389], [7.108, 8.417, 14.132], [3.053, 3.494, 16.228], [8.157, 0.005, 9.586]]}, "run_times": ["melt and quench of 2 cells with the learned potential PET-MAD, 64 runs (163 atoms): 2,218 to 5,334 s each on 4 vCPUs (AMD EPYC, Intel Xeon).", "r²SCAN relaxation in VASP, 128 runs (163 atoms): 1,166 to 4,806 s each on 16 vCPUs (AMD EPYC, Intel Xeon).", "HSE06 single point in VASP, 4 runs (163 atoms): 1,309 to 2,585 s each on 16 vCPUs (AMD EPYC, Intel Xeon)."]}